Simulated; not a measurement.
{"formula": "ZnCr2O4", "space_group": "Fd-3m", "property": "the elastic constants, and the bulk, shear and Young's moduli", "method": {"name": "small strains, starting from the crystal as relaxed in SCAN", "program": "VASP 6.6.1", "run_in": "SCAN", "as_run": ["VASP strained the relaxed crystal, in SCAN."], "in_general": "The cell is strained slightly along each independent direction, its atoms are relaxed, and the elastic constants are read from the stresses, in the ground state's own method and magnetic order. The moduli are Hill's means for a dense polycrystal at 0 K. They say how a perfect crystal gives at first, and nothing of when it yields or breaks. Our DFT code, VASP or ABINIT gives the forces and stresses, and our own scripts fit the constants to them. Outside our DFT code they also relax the atoms, and they correct VASP's stress for its cutoff."}, "notes": ["VASP strained the relaxed crystal, in SCAN."], "values": {"bulk_modulus_in_GPa": 207, "shear_modulus_in_GPa": 82, "Young's_modulus_in_GPa": 216}, "structure": {"origin_choice": 2, "cell": {"a": 8.304}, "sites": [["Zn", "8a", 0.125, 0.125, 0.125], ["Cr", "16d", 0.5, 0.5, 0.5], ["O", "32e", 0.2612, 0.2612, 0.2612]], "relaxed_in": "SCAN", "starting_structure": "a measured one from the Crystallography Open Database"}, "notes_on_the_results": {"notes": ["Elastic constants in GPa (atoms relaxed under strains of about 1%, averaged over magnetic domains): C₁₁ = 292, C₁₂ = 164, C₄₄ = 95.9.", "A polycrystal, by Hill's mean: bulk modulus 207 GPa, shear modulus 81.6 GPa, Young's modulus 216 GPa, Poisson's ratio 0.33."]}, "run_times": {"this_calculation": ["The learned potential PET-OMat, finite-difference Hessian to precondition DFT's relaxation, 5 runs (28 atoms): 11 to 14 s each on 4 vCPUs (AMD EPYC), summing to 64 s.", "VASP, SCAN relaxation in a fixed cell for the elastic constants, 2 runs (28 atoms, 64 k-points, spin-polarised): 38 min (8 steps) and 43 min (6 steps) on 32 vCPUs.", "VASP, SCAN relaxation in a fixed cell for the elastic constants, 3 runs (28 atoms, 64 k-points, spin-polarised): from 22 min (2 steps) to 83 min (4 steps) on 16 vCPUs (AMD EPYC), summing to 3.0 h.", "Together these used 91 vCPU-hours."]}}